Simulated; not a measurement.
{"formula": "Co2Si(P2O7)2", "space_group": "C2/c", "property": "phonon spectrum", "method": {"name": "harmonic phonons by finite displacements in r²SCAN+U", "program": "The DFT code for the forces and phonopy 4.13 for the interpolation, with our own scripts for the force constants and sums", "known_error": "In our tests of r²SCAN on magnetic insulators, mostly with a U, the highest optical frequency at Γ, without any longitudinal shift, was typically 1% from the measured one and at worst 35% (17 crystals), and the entropy, which lacks the spins' part, up to 22% too low (4)."}, "notes": ["The force constants are from frozen waves at 6 distinct wavevectors, on a superlattice that is at least 9 Å across.", "The LO–TO splitting is from Born charges and ε∞ found by perturbation theory with PBEsol+U, on the crystal as relaxed in PBEsol+U, with a U of 3.32 eV on Co, so the longitudinal modes and the highest frequency are less sure than the rest.", "The optical frequencies at Γ are without the shift of the longitudinal modes.", "On a superlattice under 10 Å across the displacements may be off by 5% or more, since it has few of the long waves on which they rest.", "The sums over the modes are given whether or not the crystal survives to each temperature, and leave out anharmonicity, thermal expansion and the spins' part.", "An instability between the calculated wavevectors could be missed, as could a weak one to a uniform strain.", "The Debye temperature is that of a Debye spectrum with the same mean frequency, and can lie far from the usual one, which rests on the sound waves.", "The dispersion's lines are in the reciprocal axes of the conventional cell, and run from Γ up to the wave that doubles the primitive cell. A point with * is interpolated, which is least sure for the lowest branches, and can make a real mode imaginary. At ζ = 0 the longitudinal modes have their shift for that direction. On a superlattice under 10 Å across, a low mode with * can be off by half or more, as one was in our test of HfVGe. Only the lowest and the highest modes are listed, and … stands for the rest.", "Wavevectors q are in the reciprocal axes of the conventional cell.", "The remaining notes are on the crystal's structure and ground state.", "In our tests on oxides, the gap in r²SCAN with a U missed measured ones by 0.5 eV on average, and was about as often too wide as too narrow.", "r²SCAN+U can choose the wrong magnetic order, or give one to a crystal that really has none."], "values": {"has_imaginary_modes": false, "highest_frequency_cm-1": 1306, "optical_frequencies_at_gamma_cm-1": [53, 86, 92, 100, 104, 104, 108, 112, 114, 117, 130, 138, 141, 142, 148, 158, 160, 162, 164, 173, 176, 177, 180, 188, 188, 200, 202, 209, 209, 214, 219, 220, 229, 233, 239, 255, 255, 257, 257, 274, 277, 288, 295, 297, 300, 319, 319, 328, 339, 360, 361, 365, 374, 378, 386, 403, 405, 418, 422, 434, 441, 449, 455, 464, 465, 466, 468, 488, 501, 502, 510, 514, 516, 533, 534, 539, 543, 550, 558, 564, 573, 576, 578, 612, 664, 706, 709, 729, 744, 744, 746, 751, 792, 793, 798, 970, 971, 973, 1039, 1039, 1042, 1054, 1065, 1075, 1095, 1105, 1116, 1131, 1138, 1153, 1154, 1188, 1188, 1190, 1192, 1199, 1199, 1204, 1211, 1222, 1231, 1259, 1269], "highest_longitudinal_frequency_at_gamma_cm-1": 1306, "frequencies_at_zone_boundary_cm-1": {"q = (1, 0, 0)": [41, 62, 76, 87, 88, 103, 104, 106, 108, 111, 118, 122, 122, 125, 132, 141, 143, 151, 152, 160, 162, 167, 176, 177, 178, 178, 184, 188, 201, 203, 205, 208, 210, 215, 219, 222, 224, 230, 241, 242, 246, 246, 249, 280, 284, 296, 296, 299, 329, 346, 352, 352, 361, 366, 367, 374, 375, 381, 403, 413, 418, 429, 438, 438, 440, 463, 463, 468, 470, 470, 496, 499, 506, 516, 522, 522, 522, 528, 537, 539, 548, 557, 568, 573, 578, 580, 619, 660, 712, 713, 725, 743, 745, 749, 752, 790, 797, 798, 968, 972, 975, 1014, 1042, 1056, 1064, 1072, 1085, 1098, 1118, 1122, 1149, 1151, 1156, 1156, 1189, 1194, 1196, 1198, 1199, 1202, 1209, 1215, 1226, 1262, 1268, 1270], "q = (0, 0, 1/2)": [46, 46, 55, 55, 82, 82, 96, 96, 108, 108, 119, 119, 123, 123, 135, 135, 141, 141, 158, 158, 160, 160, 178, 178, 182, 182, 187, 187, 203, 203, 210, 210, 217, 217, 224, 224, 238, 238, 246, 246, 259, 259, 278, 278, 296, 296, 310, 310, 316, 316, 334, 334, 355, 355, 372, 372, 380, 380, 402, 402, 430, 430, 439, 439, 448, 448, 466, 466, 472, 472, 490, 490, 520, 520, 524, 524, 535, 535, 545, 545, 559, 559, 566, 566, 583, 583, 640, 640, 708, 708, 734, 734, 744, 744, 776, 776, 796, 796, 972, 972, 1040, 1040, 1042, 1042, 1059, 1059, 1097, 1097, 1113, 1113, 1137, 1137, 1154, 1154, 1187, 1187, 1193, 1193, 1201, 1201, 1209, 1209, 1241, 1241, 1264, 1264], "q = (1, 0, 1/2)": [62, 62, 67, 67, 92, 92, 104, 104, 118, 118, 119, 119, 132, 132, 140, 140, 144, 144, 157, 157, 166, 166, 171, 171, 180, 180, 187, 187, 202, 202, 209, 209, 213, 213, 219, 219, 230, 230, 233, 233, 243, 243, 258, 258, 296, 296, 308, 308, 332, 332, 351, 351, 358, 358, 373, 373, 376, 376, 407, 407, 428, 428, 432, 432, 449, 449, 463, 463, 473, 473, 506, 506, 513, 513, 519, 519, 526, 526, 544, 544, 549, 549, 569, 569, 580, 580, 639, 639, 711, 711, 732, 732, 745, 745, 776, 776, 798, 798, 972, 972, 998, 998, 1046, 1046, 1062, 1062, 1103, 1103, 1114, 1114, 1149, 1149, 1158, 1158, 1192, 1192, 1195, 1195, 1203, 1203, 1212, 1212, 1238, 1238, 1266, 1266], "q = (1/2, 1/2, 0)": [80, 90, 95, 96, 100, 102, 112, 112, 117, 124, 131, 133, 134, 140, 146, 151, 152, 154, 157, 159, 163, 166, 168, 172, 176, 180, 187, 192, 194, 197, 203, 203, 209, 209, 218, 221, 225, 233, 240, 243, 248, 257, 264, 274, 287, 291, 293, 302, 332, 332, 333, 333, 347, 354, 368, 369, 372, 379, 396, 408, 414, 419, 430, 433, 450, 452, 463, 464, 474, 476, 489, 505, 506, 513, 517, 519, 524, 527, 536, 537, 547, 552, 570, 571, 581, 586, 602, 648, 709, 720, 724, 736, 742, 745, 771, 792, 796, 808, 967, 971, 973, 996, 1041, 1044, 1049, 1060, 1079, 1082, 1082, 1097, 1125, 1130, 1153, 1154, 1184, 1185, 1202, 1204, 1215, 1217, 1225, 1235, 1255, 1267, 1285, 1292], "q = (1/2, 1/2, 1/2)": [81, 85, 88, 93, 98, 107, 115, 117, 117, 131, 132, 136, 137, 141, 141, 146, 147, 150, 151, 160, 162, 170, 174, 175, 180, 180, 184, 186, 195, 202, 203, 207, 208, 211, 215, 218, 223, 234, 245, 248, 251, 255, 261, 274, 282, 292, 295, 300, 312, 325, 336, 346, 353, 355, 367, 375, 375, 382, 391, 406, 418, 423, 428, 432, 442, 452, 463, 466, 471, 480, 488, 495, 507, 513, 521, 524, 525, 528, 529, 543, 544, 549, 568, 575, 578, 587, 620, 630, 710, 716, 726, 731, 747, 747, 782, 782, 802, 802, 968, 971, 982, 988, 1040, 1046, 1048, 1053, 1080, 1082, 1089, 1096, 1126, 1130, 1151, 1156, 1184, 1185, 1202, 1206, 1211, 1215, 1227, 1236, 1253, 1270, 1283, 1293]}, "dispersion_cm-1": {"(ζ, 0, 0)": {"ζ = 0": [0, 0, 0, 53, 86, 92, 100, 104, 104, 108, 112, 114, 117, 130, 138, 141, 142, "…", 1222, 1231, 1259, 1268, 1269], "ζ = 1/2*": [35, 40, 60, 78, 88, 89, 97, 103, 105, 108, 117, 117, 118, 132, 133, 139, "…", 1222, 1225, 1261, 1268, 1270], "ζ = 1": [41, 62, 76, 87, 88, 103, 104, 106, 108, 111, 118, 122, 122, 125, 132, "…", 1215, 1226, 1262, 1268, 1270]}, "(0, ζ, 0)": {"ζ = 0": [0, 0, 0, 53, 86, 92, 100, 104, 104, 108, 112, 114, 117, 130, 138, 141, 142, "…", 1211, 1231, 1259, 1269, 1306], "ζ = 1/2*": [82, 96, 97, 100, 100, 101, 108, 113, 117, 121, 128, 132, 137, 137, 144, "…", 1234, 1253, 1269, 1284, 1293], "ζ = 1": [41, 62, 76, 87, 88, 103, 104, 106, 108, 111, 118, 122, 122, 125, 132, "…", 1215, 1226, 1262, 1268, 1270]}, "(0, 0, ζ)": {"ζ = 0": [0, 0, 0, 53, 86, 92, 100, 104, 104, 108, 112, 117, 120, 132, 138, 142, 148, "…", 1222, 1231, 1244, 1259, 1269], "ζ = 1/4*": [24, 29, 45, 58, 72, 93, 93, 104, 110, 113, 115, 116, 123, 125, 130, "…", 1216, 1236, 1243, 1261, 1268], "ζ = 1/2": [46, 46, 55, 55, 82, 82, 96, 96, 108, 108, 119, 119, 123, 123, 135, 135, 141, 141, 158, 158, 160, 160, 178, 178, 182, 182, 187, 187, 203, 203, "…", 1193, 1193, 1201, 1201, 1209, 1209, 1241, 1241, 1264, 1264]}}, "density_of_states": {"bin_width_cm-1": 100, "percent_of_modes": [4, 19, 14, 9, 10, 11, 2, 7, 1, 3, 6, 7, 7, 0]}, "mean_frequency_cm-1": 529, "mean_frequency_by_element_cm-1": {"Co": 193, "Si": 615, "P": 647, "O": 537}, "debye_temperature_of_the_mean_frequency_K": 1014, "widest_gap_cm-1": 159, "branch_groups": [{"branches": 86, "range_cm-1": [0, 593], "kinetic_energy_percent": {"O": 69, "Co": 14, "P": 14}}, {"branches": 2, "range_cm-1": [602, 664], "kinetic_energy_percent": {"O": 59, "P": 39}}, {"branches": 10, "range_cm-1": [706, 808], "kinetic_energy_percent": {"P": 43, "O": 35, "Si": 22}}, {"branches": 16, "range_cm-1": [967, 1165], "kinetic_energy_percent": {"O": 76, "P": 21}}, {"branches": 12, "range_cm-1": [1184, 1306], "kinetic_energy_percent": {"O": 67, "P": 30}}], "zero_point_energy_meV_per_atom": 98.3, "vibrational_free_energy_meV_per_atom": {"50 K": 98, "100 K": 97, "200 K": 90, "298 K": 77, "600 K": 7, "1000 K": -136}, "vibrational_entropy_J_per_K_mol_atoms": {"50 K": 0.9, "100 K": 3.7, "200 K": 10.0, "298 K": 15.5, "600 K": 28.4, "1000 K": 39.8}, "isochoric_heat_capacity_J_per_K_mol_atoms": {"50 K": 2.2, "100 K": 6.3, "200 K": 12.0, "298 K": 15.6, "600 K": 21.1, "1000 K": 23.3}, "isochoric_specific_heat_at_298_K_J_per_g_K": 0.663, "mean_on_site_force_constant_N_per_m": {"Co": 167, "Si": 787, "P": 1035, "O": 401}, "rms_displacement_along_one_axis_at_298_K_Å": {"Co": 0.084, "Si": 0.067, "P": 0.073, "O": 0.098}, "rms_displacement_along_one_axis_at_0_K_Å": {"Co": 0.043, "Si": 0.04, "P": 0.041, "O": 0.059}, "rms_displacement_by_axis_at_298_K_Å": {"Co": {"a": 0.08, "b": 0.08, "c": 0.092}, "Si": {"a": 0.062, "b": 0.074, "c": 0.065}, "P": {"a": 0.07, "b": 0.076, "c": 0.072}, "O": {"a": 0.094, "b": 0.101, "c": 0.1}}}, "structure": {"cell": {"a": 16.95, "b": 4.956, "c": 12.269, "beta": 103.25}, "sites": [["Co", "8f", 0.2466, 0.1489, 0.1305], ["Si", "4e", 0, 0.8418, 0.25], ["P", "8f", 0.1249, 0.3658, 0.6339], ["P", "8f", 0.1359, 0.1682, 0.414], ["O", "8f", 0.0445, 0.3488, 0.6762], ["O", "8f", 0.0644, 0.0321, 0.33], ["O", "8f", 0.094, 0.2194, 0.516], ["O", "8f", 0.1426, 0.3449, 0.1179], ["O", "8f", 0.1538, 0.4311, 0.3663], ["O", "8f", 0.1924, 0.1962, 0.7039], ["O", "8f", 0.2048, 0.0269, 0.953]], "relaxed_in": "r²SCAN+U (U = 2.3 eV on Co)", "starting_structure": "a measured one from the Crystallography Open Database"}, "ground_state": {"method": "r²SCAN+U", "program": "dft", "energy_above_hull_meV_per_atom": 0, "magnetic_order": "antiferromagnetic"}, "notes_on_the_results": {"notes": ["The zone's boundary is listed only where a wave doubles the cell. The softest mode there has 49% of its kinetic energy on O, 26% on Co and 26% on P. O moves furthest.", "The forces are those of its calculated antiferromagnetic order at 0 K."]}, "run_times": {"this_property": ["r²SCAN+U single point, 287 runs (spin-polarised): from 32 s (42 atoms, 24 k-points) to 2.0 min (84 atoms, 12 k-points) on 16 vCPUs (AMD EPYC), summing to 5.5 h.", "PBEsol+U single point, 3 runs (42 atoms, spin-polarised): from 18 s (25 k-points) to 59 s (96 k-points) on 16 vCPUs (AMD EPYC), summing to 98 s.", "PBEsol+U search for the lowest filling of the orbitals (42 atoms, 9 k-points, spin-polarised, light settings): 2.1 min on 4 vCPUs (AMD EPYC).", "PBEsol+U relaxation (42 atoms, 25 k-points, spin-polarised, 8 steps): 39 s on 16 vCPUs (AMD EPYC).", "PBEsol+U single point with band energies, 2 runs (42 atoms, 96 k-points, spin-polarised): 92 s (bands at 91 k-points) and 1.8 min (bands at 107 k-points) on 16 vCPUs (AMD EPYC).", "PBEsol+U DFPT permittivity and Born charges with their ground state (42 atoms, 25 k-points, spin-polarised): 13 min on 16 vCPUs (AMD EPYC).", "phonopy, phonon spectrum and thermal properties from given force constants (42 atoms): 21 s on 4 vCPUs (AMD EPYC).", "phonopy, phonon density of states from given force constants (42 atoms): 12 s on 4 vCPUs (AMD EPYC).", "phonopy, phonon dispersion from given force constants (42 atoms): 3 s on 4 vCPUs (AMD EPYC).", "Together these used 93 vCPU-hours."]}}